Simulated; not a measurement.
{"formula": "NaCaAlF6·H2O", "space_group": "P2_1/c", "property": "spin–orbit splittings at the band edges", "method": {"name": "r²SCAN with spin–orbit coupling", "program": "dft", "known_error": "In our tests on 11 semiconductors with no atom heavier than tellurium, r²SCAN's split-off energies were typically 5% under the measured ones (in Carrier and Wei, arXiv:cond-mat/0403409), while its gaps are usually too narrow, and its spin splittings have had only one test against measurement (Sakano et al., arXiv:1205.3005)."}, "notes": ["The bands, and so the gap, were made self-consistent with spin–orbit coupling, with no atom moved.", "The crystal has an inversion, which with time reversal keeps every level twofold, so no band's spins are split.", "The remaining notes are on the crystal's structure and ground state.", "The gap of a halide in r²SCAN is typically 25 to 35% too narrow, by our tests."], "structure": {"cell": {"a": 5.546, "b": 5.515, "c": 16.065, "beta": 96.2}, "sites": [["Na", "4e", 0.247, 0.134, 0.2522], ["Ca", "4e", 0.3112, 0.6711, 0.4013], ["Al", "4e", 0.2171, 0.6755, 0.1394], ["O", "4e", 0.2989, 0.1577, 0.0075], ["H", "4e", 0.1926, 0.102, 0.0482], ["H", "4e", 0.2419, 0.1804, 0.4917], ["F", "4e", 0.0524, 0.5344, 0.6256], ["F", "4e", 0.064, 0.0092, 0.3733], ["F", "4e", 0.1825, 0.6984, 0.2504], ["F", "4e", 0.2406, 0.66, 0.0291], ["F", "4e", 0.4034, 0.0909, 0.6595], ["F", "4e", 0.4901, 0.6388, 0.6573]], "relaxed_in": "r²SCAN", "starting_structure": "a measured one from the Crystallography Open Database"}, "values": {"r²SCAN_gap_without_the_coupling_eV": 7.77, "r²SCAN_gap_with_the_coupling_eV": 7.77, "valence_top_at": "Γ", "conduction_bottom_at": "Γ", "valence_spin_splitting_meV": 0, "valence_spin_splitting_coefficient_α_eV_Å": 0, "conduction_spin_splitting_meV": 0, "conduction_spin_splitting_coefficient_α_eV_Å": 0}, "ground_state": {"method": "r²SCAN", "program": "dft", "energy_above_hull_meV_per_atom": 0, "magnetic_order": "none"}, "notes_on_the_results": {"notes": ["Without the coupling, neither edge is a threefold level that lies clear of the other bands, so no split-off energy is given."]}, "run_times": {"this_property": ["r²SCAN+SOC single point with band energies (48 atoms, 24 k-points, with a search for the band edges over many further k-points): 34 s on 16 vCPUs (AMD EPYC)."]}}